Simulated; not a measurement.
{"formula": "YCuOS", "space_group": "P4/nmm", "property": "Seebeck coefficient against doping and temperature", "of": {"carriers": "electrons"}, "method": {"name": "Boltzmann equation at a constant relaxation time, on r²SCAN's bands with spin–orbit coupling", "program": "The DFT code and BoltzTraP2 26.3.1", "known_error": "In our only tests with gaps over 1 eV in r²SCAN, on three oxides and TiCoSb, whose gaps reach 2.2 eV, it fell short of all 14 measured coefficients, typically by a third. Our checks add no k-points between the lines that a note describes, so a value can occasionally be off by several times what they show, above all where many bands cross near an edge, as in a supercell."}, "notes": ["Each mass is that of one parabolic band with as many electrons and the same conductivity or Seebeck coefficient.", "The values without an axis are for grains of all orientations side by side.", "While one sign of carrier conducts, the coefficient depends on how the relaxation time changes with energy, and not on its length. The second set of values has scattering in proportion to the density of states, which in doped crystals missed measurements by more, nearly always falling short, and sometimes had the wrong sign.", "Doping only moves the Fermi level in the static crystal's bands, which is crude at 10²¹ per cm³. Phonon drag and polarons are left out, and whether the crystal can be so doped or so heated isn't calculated.", "The remaining notes are on the crystal's structure and ground state.", "r²SCAN puts Cu's and Ag's filled d levels too high, so such a compound's gap is typically 0.6 to 1.1 eV too narrow, and can close."], "caution": "Some of these results are doubtful; see the notes after them.", "structure": {"origin_choice": 2, "cell": {"a": 3.809, "c": 8.348}, "sites": [["Y", "2c", 0.25, 0.25, 0.3636], ["Cu", "2a", 0.75, 0.25, 0], ["O", "2b", 0.75, 0.25, 0.5], ["S", "2c", 0.25, 0.25, 0.8262]], "relaxed_in": "r²SCAN", "starting_structure": "a calculated one from the Open Quantum Materials Database"}, "values": {"net_doping_per_cm3": [1e+18, 1e+19, 1e+20, 1e+21], "seebeck_coefficient_microvolt_per_K": {"300 K": [-372, -186, -59, null], "600 K": [-469, -275, -114, null], "900 K": [-532, -336, -162, -80]}, "seebeck_coefficient_with_scattering_by_density_of_states_microvolt_per_K": {"300 K": [-321, -138, -22, null], "600 K": [-407, -214, -53, null], "900 K": [-460, -264, -88, 10]}, "seebeck_coefficient_by_axis_microvolt_per_K": {"a": {"300 K": [-374, -187, -62, null], "600 K": [-473, -280, -120, null], "900 K": [-539, -343, -170, -78]}, "c": {"300 K": [-366, -179, -46, null], "600 K": [-450, -255, -82, null], "900 K": [-497, -300, -115, -117]}}, "conductivity_over_relaxation_time_1e18_per_ohm_m_s": {"300 K": [0.071, 0.69, 5.7, null], "600 K": [0.063, 0.62, 5.3, null], "900 K": [0.055, 0.54, 4.8, 27]}, "conductivity_over_relaxation_time_by_axis_1e18_per_ohm_m_s": {"a": {"300 K": [0.084, 0.82, 7.1, null], "600 K": [0.077, 0.75, 6.7, null], "900 K": [0.069, 0.68, 6.2, 38]}, "c": {"300 K": [0.044, 0.42, 3.0, null], "600 K": [0.036, 0.35, 2.6, null], "900 K": [0.028, 0.27, 2.1, 4.5]}}, "undoped_seebeck_coefficient_microvolt_per_K": {"900 K": -688}, "undoped_seebeck_coefficient_with_scattering_by_density_of_states_microvolt_per_K": {"900 K": -1063}, "undoped_seebeck_coefficient_by_axis_microvolt_per_K": {"a": {"900 K": -651}, "c": {"900 K": -890}}, "undoped_conductivity_over_relaxation_time_1e18_per_ohm_m_s": {"900 K": 4.4e-05}, "undoped_conductivity_over_relaxation_time_by_axis_1e18_per_ohm_m_s": {"a": {"900 K": 5.6e-05}, "c": {"900 K": 2e-05}}, "undoped_carriers_of_each_sign_per_cm3": {"900 K": 660000000000000.0}, "fermi_level_above_the_conduction_band_bottom_eV": {"300 K": [-0.05, 0.03, 0.17, null], "600 K": [-0.15, -0.03, 0.15, null], "900 K": [-0.29, -0.1, 0.12, 0.49]}, "conductivity_mass_in_electron_masses": {"300 K": [0.4, 0.41, 0.49, null], "600 K": [0.45, 0.45, 0.53, null], "900 K": [0.51, 0.52, 0.59, 1.0]}, "seebeck_mass_in_electron_masses": {"300 K": [0.39, 0.39, 0.43, null], "600 K": [0.41, 0.42, 0.45, null], "900 K": [0.45, 0.45, 0.49, 0.93]}, "highest_power_factor_over_relaxation_time_1e10_W_per_m_K2_s": {"300 K": 2.5, "600 K": 7.0, "900 K": 17}, "doping_at_that_power_factor_per_cm3": {"300 K": 2e+19, "600 K": 7e+19, "900 K": 1e+21}, "seebeck_coefficient_at_that_power_factor_microvolt_per_K": {"300 K": -135, "600 K": -136, "900 K": -80}, "with_a_coefficient_of_at_least_100_microvolt_per_K": {"highest_power_factor_over_relaxation_time_1e10_W_per_m_K2_s": {"900 K": 13}, "doping_at_that_power_factor_per_cm3": {"900 K": 2e+20}, "seebeck_coefficient_at_that_power_factor_microvolt_per_K": {"900 K": -127}}, "gap_of_these_bands_eV": 1.94}, "ground_state": {"method": "r²SCAN", "program": "dft", "energy_above_hull_meV_per_atom": 36, "magnetic_order": "none"}, "notes_on_the_results": {"notes": ["The bands have a gap of 1.94 eV, against a gap of 1.95 eV without spin–orbit coupling.", "Within 0.3 eV of their bottom, the conduction bands have minima at Γ (one valley).", "The sums count the calculated bands' states within 1.2 eV of the band edges, with BoltzTraP2's limit on the Fermi function's argument (fd._FD_XMAX) set to 60. For the second set, our script finds the mean squared velocity at each energy in bins of 0.005 meV, on up to eight randomly shifted k-meshes.", "BoltzTraP2 interpolated the bands from 303 k-points that symmetry leaves distinct, and misses further points near the edges by about 1 meV. The crystal's lattice planes lie up to 8.3 Å apart, so each k-point near a band edge was put on a line of 12 across the zone, at right angles to those planes. As a check, the sums were repeated with lines of half as many, and with a Fourier series that is smoother from one line to the next, each time with other random shifts. That changes the given tables of Seebeck coefficients and conductivities by 3% or less, with a coefficient's size taken as at least 86 μV/K and at most 500.", "The undoped values hang on the gap, and the coefficient above all on the assumption that electrons and holes have the same relaxation time. At 900 K they hold only for a perfect crystal, since a real one's defects can outnumber so few carriers. At 300 and 600 K so few carriers cross the gap that they aren't given.", "A null Seebeck coefficient at one doping is where the Fermi level would lie over 0.5 eV beyond the gap, which wasn't calculated.", "The highest power factor is sought among the dopings of 10¹⁷ to 10²¹ per cm³ that give the coefficient the carriers' own sign, and leave the Fermi level within 0.5 eV of the gap. At 900 K it is still rising at one of those limits. At 900 K its coefficient is under 100 μV/K in size, so the carriers' own conduction of heat would leave a poor thermoelectric."]}, "run_times": {"this_property": ["r²SCAN+SOC single point with band energies, 3 runs (8 atoms, 72 k-points): from 6 s (bands at 49 k-points) to 14 s (bands at 40 k-points) on 16 vCPUs, summing to 32 s.", "r²SCAN+SOC single point with band energies (8 atoms, 72 k-points, bands at 190 k-points): 1.7 min on 4 vCPUs (Intel Xeon).", "BoltzTraP2, band interpolation and Boltzmann transport, 3 runs (8 atoms, 7 bands): from 10 s (303 irreducible k-points) to 12 s (227 irreducible k-points) on 4 vCPUs (AMD EPYC), summing to 33 s.", "BoltzTraP2, band interpolation and search for valleys (8 atoms, 7 bands, 119 irreducible k-points): 2 s on 4 vCPUs (Intel Xeon).", "Together these used 18 vCPU-minutes."]}}